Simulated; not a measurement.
{"formula": "ScVO4", "space_group": "P2/c", "property": "electric field gradients and quadrupole couplings", "method": {"name": "r²SCAN", "program": "dft", "known_error": "In our tests on 74 crystals, 83 quadrupole couplings of various elements lay typically 10% from the measured ones, and within 25% four times in five, though small ones can be far off."}, "notes": ["The gradients are for atoms at rest. Vzz is the tensor's principal value of largest size. A coupling is the size of eQVzz/h, for the isotope's tabulated quadrupole moment Q (Stone, IAEA, INDC(NDS)-0833, 2021). A site's number counts its element's sites in the structure's order.", "The remaining notes are on the crystal's structure and ground state.", "In our tests on thirteen oxides of pentavalent V, the gap in r²SCAN was from 13% narrower than the measured one to 30% wider, and more often wider."], "structure": {"cell": {"a": 4.75, "b": 5.249, "c": 4.947, "beta": 96.97}, "sites": [["Sc", "2e", 0, 0.2473, 0.25], ["V", "2f", 0.5, 0.6972, 0.25], ["O", "4g", 0.2512, 0.0971, 0.5981], ["O", "4g", 0.2653, 0.4215, -0.0023]], "relaxed_in": "r²SCAN", "starting_structure": "a calculated one from the Open Quantum Materials Database"}, "values": {"sites": {"Sc": {"Vzz_1e21_V_per_m2": -3.81, "asymmetry": 0.37, "isotope": "45Sc", "quadrupole_coupling_size_MHz": 20.3, "highest_NQR_line_MHz": 4.28}, "V": {"Vzz_1e21_V_per_m2": -6.53, "asymmetry": 0.18, "Vzz_axis": "along a", "isotope": "51V", "quadrupole_coupling_size_MHz": 8.21, "highest_NQR_line_MHz": 1.75}, "O1": {"Vzz_1e21_V_per_m2": -2.04, "asymmetry": 0.2, "isotope": "17O", "quadrupole_coupling_size_MHz": 1.26, "highest_NQR_line_MHz": 0.375}, "O2": {"Vzz_1e21_V_per_m2": 3.61, "asymmetry": 0.59, "isotope": "17O", "quadrupole_coupling_size_MHz": 2.23, "highest_NQR_line_MHz": 0.632}}}, "ground_state": {"method": "r²SCAN", "program": "dft", "energy_above_hull_meV_per_atom": 57, "magnetic_order": "none"}, "notes_on_the_results": {"notes": ["By Löwdin's projections, V's d orbitals hold 3.16 electrons, and dxy + dx²−y² − (dxz + dyz)/2 − dz² is −0.12, with z along the axis of Vzz. These counts move charge from anions to cations, so they compare only between sites with like neighbours, and to about 0.03 electron. A positive imbalance makes Vzz more positive, but uneven p orbitals, which aren't counted, often outweigh it.", "The remaining notes are on the crystal's structure and ground state.", "The crystal lies 57 meV per atom above another structure of this formula, a measured one (COD 4501809) in space group I4_1/amd."]}, "run_times": {"this_property": ["r²SCAN single point with electric field gradients (12 atoms, 300 k-points): 16 s on 4 vCPUs (AMD EPYC).", "r²SCAN single point (12 atoms, 300 k-points): 24 s on 4 vCPUs (AMD EPYC).", "Together these used 2.7 vCPU-minutes."]}}